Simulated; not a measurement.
{"formula": "Co2Rh9Zn", "space_group": "P4/mmm", "property": "magnetocrystalline anisotropy and orbital moments", "method": {"name": "r²SCAN with spin–orbit coupling, in the projected form, by second variation, summed by tetrahedra", "program": "dft", "known_error": "On 20 ferromagnetic metals in our tests, given their measured structures and orders, it had the measured easy direction for 16 and the anisotropy constant within a factor of two for 10, but another order can reverse its sign. r²SCAN has no unique form for spins that can tilt. On 60 random magnets with small cells, in the DFT code but with smearing, older PAW data and coarser k-meshes, the spin–orbit part in its multicollinear form, which we trust less, differed from the projected form's by a median of 21%, and had the other sign for 6. In the projected form, second variation came within 10% of self-consistent runs for 56 of the 58 of those that had both."}, "notes": ["The anisotropy is for 0 K, and includes the dipolar energy. We haven't tested the orbital moments against measurements.", "An element's sites are numbered as they come in the structure.", "The remaining notes are on the crystal's structure and ground state.", "r²SCAN puts the magnetic metals Cr, Fe and Co too low in energy beside many of their compounds, so one that has been made can seem unstable, most of all where that element is among its competing phases.", "r²SCAN can give a metal moments that are too large, or that the real one lacks, and can choose the wrong order."], "caution": "Some of these results are doubtful; see the notes after them.", "values": {"anisotropy_constant_MJ_per_m3": -0.2, "anisotropy_energy_meV_per_magnetic_atom": -0.099, "easy_plane_at_right_angles_to": "c", "direction_is_clear_of_the_k_point_error": true, "field_that_turns_it_out_of_the_plane_T": 0.85, "spin_magnetisation_T": 0.58, "orbital_moments_μB": {"spins along c": {"Co": 0.085, "Rh1": 0.023, "Rh2": 0.038, "Rh3": 0.037, "Rh4": 0.03}, "spins along a": {"Co": 0.086, "Rh1": 0.019, "Rh2": 0.041, "Rh3": 0.039, "Rh4": 0.029}}}, "structure": {"cell": {"a": 3.766, "c": 11.317}, "sites": [["Co", "2g", 0, 0, 0.3315], ["Rh", "1c", 0.5, 0.5, 0], ["Rh", "2e", 0, 0.5, 0.5], ["Rh", "2h", 0.5, 0.5, 0.3357], ["Rh", "4i", 0, 0.5, 0.1716], ["Zn", "1a", 0, 0, 0]], "relaxed_in": "r²SCAN", "starting_structure": "a calculated one from the Alexandria database"}, "ground_state": {"method": "r²SCAN", "program": "dft", "energy_above_hull_meV_per_atom": 46, "magnetic_order": "ferromagnetic"}, "notes_on_the_results": {"notes": ["Spin–orbit coupling is added to the collinear state by second variation. In r²SCAN the spin moments within atomic spheres are Co 2.28, Rh1 0.16, Rh2 0.55, Rh3 0.54, Rh4 0.39 μB. The magnetic atoms are taken to be those of Co.", "The spins lie in the plane at right angles to c. Along c they cost 0.099 meV per magnetic atom more, so K = −0.198 MJ/m³, to within about 0.040 from the k-points and how they are summed.", "In meV per magnetic atom, the energy along a less that along c is made of −0.0399 from spin–orbit coupling in second variation with smearing, −0.0404 from removing the smearing and −0.0188 from the dipolar fields between the atoms (without a sample's shape). Half the change in each element's spin–orbit energy is Co +0.0975, Rh −0.1460, Zn +0.0029. That splits what two elements cause together equally between them, and would add up to the first part if second order were exact. The shares leave out what removing the smearing adds, so they are at best a rough guide to which element causes the anisotropy.", "Orbital moments are means over a site's atoms, projected on orthogonalised (Löwdin) atomic orbitals, in second variation, and positive where parallel to the atom's spin.", "As a magnet it has no easy axis, and so no magnetic hardness.", "The elements' parts nearly cancel, so second variation may be far off a self-consistent result.", "The dipolar part is summed over the spin density of the run without spin–orbit coupling. It leaves out each atom's field on itself, taking an atom to be all the points that lie nearest to it.", "In its projected form, r²SCAN sees the spin density only along the direction that is being tested, so a tilt of the spins away from that direction has no exchange field.", "The finest k-mesh has 7,776 points. The directions' energies are summed on it by tetrahedra, which have no smearing but converge more slowly with the k-mesh. The density, the spin and orbital moments and the elements' shares have a Gaussian smearing of 0.1 eV. The PAW data and the cutoff, of 561 eV, are the defaults of the DFT code."]}, "run_times": {"this_property": ["r²SCAN single point (12 atoms, 288 k-points, spin-polarised): 65 s on 4 vCPUs (Intel Xeon).", "NumPy and SciPy, dipolar sum over the spin density: 8 s on 4 vCPUs (Intel Xeon).", "r²SCAN single point with force-theorem magnetic anisotropy, continued from the converged state, 2 runs (12 atoms, 288 k-points, spin-polarised): 5.6 min (2,304-point k-mesh for the non-self-consistent bands) and 15 min (7,776-point k-mesh for the non-self-consistent bands) on 4 vCPUs (Intel Xeon).", "Together these used 89 vCPU-minutes."]}}